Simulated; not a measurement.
{"formula": "TbBS3", "space_group": "Pna2_1", "property": "band gap under pressure", "method": {"name": "r²SCAN, from cells of slightly less and more volume with the shape and atoms relaxed, at 0 K", "program": "our DFT code", "known_error": "In our tests of r²SCAN on nine mostly stiff crystals without moments, the gap's dE/d ln V was on average 1.0 eV from the measured one and its dE/dP 7 meV per GPa, though a soft crystal's error per GPa can be many times that; none of those tests used our PAW files with 4f in the core."}, "notes": ["With 4f held in the core, the band edges are those of the other electrons, and the real crystal may have a 4f level between them.", "The remaining notes are on the crystal's structure and ground state.", "Tb is calculated as trivalent, with its 4f electrons held in the core, so their moment and levels are left out. Its PAW file is pslibrary's, regenerated with an added f projector that was set by agreement with VASP.", "The gap in r²SCAN is usually too narrow, but the 4f levels that are left out, above all Pr's and Tb's, can really lie inside a wide gap, and make the real one narrower still."], "caution": "Some of these results are doubtful; see the notes after them.", "structure": {"cell": {"a": 7.192, "b": 6.145, "c": 8.729}, "sites": [["Tb", "4a", 0.1213, 0.0535, 0], ["B", "4a", 0.1419, 0.6022, 0.1679], ["S", "4a", 0.0088, 0.373, 0.5041], ["S", "4a", 0.1746, 0.8274, 0.3014], ["S", "4a", 0.2079, 0.8656, 0.6955]], "relaxed_in": "r²SCAN", "starting_structure": "a measured one from the Crystallography Open Database"}, "values": {"gap_slope_with_pressure_meV_per_GPa": null, "gap_slope_with_log_volume_eV": null, "least_direct_gap_slope_with_log_volume_eV": 0.48, "hydrostatic_bulk_modulus_GPa": 61.1}, "ground_state": {"method": "r²SCAN", "program": "our DFT code", "energy_above_hull_meV_per_atom": 15, "band_gap_eV": 2.68, "magnetic_order_without_4f_moments": "none"}, "notes_on_the_results": {"notes": ["With 2% less and more volume (steps of 0.02 in ln V), and the shape and atoms relaxed, the pressure changes by +1.27 and −1.17 GPa, which is a bulk modulus of 61.1 GPa. Each 1% of volume changes a by 0.24%, b by 0.50% and c by 0.25%.", "The r²SCAN gap changes by −13 meV when squeezed and by 0 meV when stretched. Those make no single slope, as the bottom of the conduction bands moves to another k-point when stretched. The squeezed side alone gives a dE/d ln V of 0.63 eV and the stretched side −0.02, and neither counts as a result.", "The least direct gap changes by −11 meV when squeezed and by +8 meV when stretched, so its dE/d ln V is 0.48 eV and its dE/dP is −7.8 meV per GPa.", "A slope of under 1 eV in the volume is within the method's error, so even its sign is unsure."]}, "run_times": {"this_property": ["Our DFT code, r²SCAN relaxation in a fixed cell, 8 runs (20 atoms, 120 k-points): from 19 s (1 step) to 46 s (6 steps) on 16 vCPUs (AMD EPYC), summing to 4.5 min.", "Our DFT code, r²SCAN single point with band energies, 3 runs (20 atoms, 24 k-points): from 11 s (bands at 33 k-points) to 18 s (bands at 34 k-points) on 16 vCPUs (AMD EPYC), summing to 40 s.", "Together these used 83 vCPU-minutes."]}}